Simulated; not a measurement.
{"fragment": "HF", "formula": "HF", "face": "PtSi(011)", "about": "Part of a network of reactions for the thermal atomic layer deposition of PtSi on itself. The slab was cut from the crystal at rev-vdW-DF2's lattice (a = 5.657, b = 3.626, c = 5.967 Å), and is 8.2 Å thick, with its lowest 50% of atoms held and Si outermost. In rev-vdW-DF2 it had the lowest surface energy of 37 endings of 9 low-index faces that aren't polar, each in its smallest cell, at chemical potentials midway between those of the film's equilibria with its two neighbouring solids. In rev-vdW-DF2's tests of this slab with Cl, CO and an adatom, a finer k-mesh than the energies' moved an energy of adsorption by up to 0.02 eV (1.4%), and more held layers by 0.11 eV (9.7%), where the percentages are of those energies' mean size.", "method": "Plane-wave PAW DFT. rev-vdW-DF2 made the structures and vibrations, from starts that learned potentials proposed, and r²SCAN+rVV10, optB88-vdW and RPBE are single points on those structures. optB88-vdW is close kin to rev-vdW-DF2, so their agreement shows little, and RPBE has no dispersion, so it binds large fragments too weakly. A star marks what is adsorbed. Each fragment is alone in its cell on a clean face, where a film that grows is crowded and rough. Energies are electronic, with no zero-point energy unless they say so. The slab is Pt48Si48, with its lowest 48 atoms held, in a cell of 1.58 nm² by 25 Å, with a dipole correction. Its k-mesh is 2×2 shifted for structures and 2×2 shifted for energies, which are extrapolated from a Gaussian smearing of 0.2 eV. Each energy had a search for lower electronic states. rev-vdW-DF2's also tested for a magnet, and the other methods have spin only where it found one. Free molecules and solids were relaxed in rev-vdW-DF2 too, in cells and meshes of their own, and each method has one cutoff for them and the slab. Atoms count as bonded within 1.22 times the sum of their covalent radii plus 0.1 Å, and hollows of different stacking aren't told apart. Wavenumbers are with the slab held still, so by the reduced mass the stretch of a bond to one of its atoms is too low, by up to about half where that atom is much the lighter.", "search": "The learned potential PET-MAD relaxed 32 starts, which were made by docking it at random sites. It then tried 16 changes to the lowest. Another learned potential relaxed 48 more starts. DFT relaxed 5 of the proposed structures.", "known_errors": ["Against 9 binding energies of H, O and small molecules on Ru, Rh and Ir, derived from measurements, the mean absolute error was 0.33 eV (29% of the mean size) in rev-vdW-DF2, 0.49 (43%) in r²SCAN+rVV10, 0.33 (29%) in optB88-vdW and 0.29 (25%) in RPBE. In rev-vdW-DF2, all of them were too strong. RPBE's error is mostly that of NH₃ and two alkanes, which it binds too weakly or not at all. In rev-vdW-DF2, 7 differences between them of over 0.2 eV (0.61 on average) were 25% off, and 100% had the right sign. So rev-vdW-DF2 missed our pass mark (0.2 eV and 25%, with differences under 50% off and 85% right in sign). Trends between faces are barely tested. No measured case had a halogen, a precursor or a large ligand, or was on Mo or a compound.", "A random 75 early fragments were searched again, about three times as hard and from another seed. In rev-vdW-DF2 that found a state over 0.1 eV lower (3% of a mean formation energy) in 6 of them, by at most 0.8 eV. The larger ones among them had had about 50 to 65 starts on PET-MAD, where later ones have 112."], "adsorption_energy_eV": {"reaction": "HF(g) → HF*", "rev-vdW-DF2": -0.23, "r²SCAN+rVV10": -0.26, "optB88-vdW": -0.26, "RPBE": -0.05, "range": "0.21 eV, 105% of their mean size (0.03 eV without RPBE)", "signs": "agree"}, "desorption": {"about": "Whole, by detailed balance with an ideal gas, assuming that every collision sticks with no barrier, on 15 sites a nm². It may react sooner. The adsorbate's atoms vibrate harmonically on a rigid slab, with imaginary modes and those under 50 cm⁻¹ raised to that, which understates the entropy of what is loosely bound.", "°C": [200, 300, 400], "rev-vdW-DF2_zero_point_change_on_adsorbing_eV": 0.03, "free_energy_of_adsorption_at_10_Pa_eV": {"rev-vdW-DF2": [0.7, 0.88, 1.06], "r²SCAN+rVV10": [0.67, 0.85, 1.04], "optB88-vdW": [0.67, 0.85, 1.04]}, "log10_rate_constant_per_s": {"rev-vdW-DF2": [11.7, 12.0, 12.1], "r²SCAN+rVV10": [11.4, 11.7, 11.9], "optB88-vdW": [11.4, 11.7, 11.9], "range": [0.3, 0.3, 0.2]}, "unbound_at_this_structure_or_too_weakly_bound_for_a_rate_in": ["RPBE"]}, "in_rev-vdW-DF2": {"bonded": "no bond to the slab", "bonds_to_the_slab_Å": "none, and the nearest contact is 2.52 Å", "own_bonds_Å": {"F1–H2": 0.95}, "bader_charge_e": -0.08, "bader_charges_e": {"F1": -0.73, "H2": 0.65}, "work_function_eV": {"clean": 5.07, "with_it": 5.38}, "largest_move_of_a_slab_atom_Å": 0.02, "wavenumbers_cm-1": "26 37 94 306 350 3560", "structure_Å": "F1 0.00 0.00 2.16; H2 -0.30 0.04 1.26"}, "run_times": ["a search for a fragment's poses with the learned potential PET-MAD (98 atoms): 250 s on 16 vCPUs (AMD EPYC).", "relaxations with a learned potential, and not DFT (98 atoms): 10 s on one shared H100.", "rev-vdW-DF2 relaxation of a slab, 6 runs (96 to 98 atoms): 43 to 356 s each on 16 vCPUs (AMD EPYC, Intel Xeon).", "rev-vdW-DF2 single point on a slab, with a search for lower electronic states, 3 runs (96 to 98 atoms): 25 to 480 s each on 16 vCPUs (AMD EPYC, Intel Xeon).", "r²SCAN+rVV10 single point on a slab, with a search for lower electronic states, 2 runs (96 to 98 atoms): 137 to 511 s each on 16 vCPUs (AMD EPYC, Intel Xeon).", "optB88-vdW single point on a slab, with a search for lower electronic states, 2 runs (96 to 98 atoms): 42 to 135 s each on 16 vCPUs (AMD EPYC, Intel Xeon).", "RPBE single point on a slab, with a search for lower electronic states, 2 runs (96 to 98 atoms): 25 to 138 s each on 16 vCPUs (AMD EPYC, Intel Xeon).", "rev-vdW-DF2 force constants of an adsorbate by finite differences in the DFT code (98 atoms): 203 s on 16 vCPUs (AMD EPYC)."]}